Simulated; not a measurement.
{"formula": "Pd9Si2Sb", "space_group": "P4/mmm", "property": "electric field gradients and quadrupole couplings", "method": {"name": "r²SCAN", "program": "our DFT code", "known_error": "In our tests on 74 crystals, 83 quadrupole couplings of various elements lay typically 10% from the measured ones, and within 25% four times in five, though small ones can be far off."}, "notes": ["The gradients are for atoms at rest. Vzz is the tensor's principal value of largest size. A coupling is the size of eQVzz/h, for the isotope's tabulated quadrupole moment Q (Stone, IAEA, INDC(NDS)-0833, 2021). A site's number counts its element's sites in the structure's order.", "Spin–orbit coupling is left out, which can move the gradients at and beside Sb. In our tests it moved some heavy elements' by next to nothing, and Bi's in Bi₂Se₃ by over half."], "caution": "Some of these results are doubtful; see the notes after them.", "structure": {"cell": {"a": 3.912, "c": 11.652}, "sites": [["Pd", "1a", 0, 0, 0], ["Pd", "2e", 0, 0.5, 0.5], ["Pd", "2g", 0, 0, 0.3384], ["Pd", "4i", 0, 0.5, 0.1785], ["Si", "2h", 0.5, 0.5, 0.3404], ["Sb", "1c", 0.5, 0.5, 0]], "relaxed_in": "r²SCAN", "starting_structure": "a guess, made by putting other elements into a known structure and scaling its cell"}, "values": {"sites": {"Pd1": {"Vzz_1e21_V_per_m2": -9.42, "asymmetry": 0.0, "isotope": "105Pd", "quadrupole_coupling_size_MHz": 150, "highest_NQR_line_MHz": 45.1}, "Pd2": {"Vzz_1e21_V_per_m2": -8.94, "asymmetry": 0.19, "isotope": "105Pd", "quadrupole_coupling_size_MHz": 143, "highest_NQR_line_MHz": 42.5}, "Pd3": {"Vzz_1e21_V_per_m2": -8.56, "asymmetry": 0.0, "isotope": "105Pd", "quadrupole_coupling_size_MHz": 137, "highest_NQR_line_MHz": 41.0}, "Pd4": {"Vzz_1e21_V_per_m2": -9.05, "asymmetry": 0.09, "isotope": "105Pd", "quadrupole_coupling_size_MHz": 144, "highest_NQR_line_MHz": 43.2}, "Si": {"Vzz_1e21_V_per_m2": -0.31, "asymmetry": 0.0}, "Sb": {"Vzz_1e21_V_per_m2": 4.89, "asymmetry": 0.0, "Vzz_axis": "along c", "isotope": "121Sb", "quadrupole_coupling_size_MHz": 64.2, "highest_NQR_line_MHz": 19.3}}}, "ground_state": {"method": "r²SCAN", "program": "our DFT code", "energy_above_hull_meV_per_atom": 176, "magnetic_order": "none"}, "notes_on_the_results": {"notes": ["By Löwdin's projections, Sb's p orbital along the axis of Vzz holds 1.01 electrons, and the two across it 1.05 each on average. These counts move charge from anions to cations, so they compare only between sites with like neighbours, and to about 0.03 electron. In our tests an imbalance of under 0.2 electron followed the gradient poorly.", "The gradient at Pd1, Pd2, Pd3 and Pd4 is what is left of large parts that cancel. In our repeats of gradients over 0.3 × 10²¹ V/m² that passed our other checks, our DFT code's and VASP's sizes differed by over a quarter at 3 of 36 sites of Pd and 12 of 55 of Pt.", "At Pd1, Pd2, Pd3, Pd4 and Si, a coarser mesh of k-points may change the gradient by up to a quarter, or by 0.04 × 10²¹ V/m² where it is small."]}, "run_times": {"this_property": ["Our DFT code, r²SCAN single point with electric field gradients (12 atoms, 1,024 k-points): 15 s on 16 vCPUs (AMD EPYC).", "Our DFT code, r²SCAN single point with electric field gradients (12 atoms, 486 k-points): 24 s on 4 vCPUs (AMD EPYC).", "Our DFT code, r²SCAN single point (12 atoms, 486 k-points): 26 s on 4 vCPUs (AMD EPYC).", "Together these used 7.3 vCPU-minutes."]}}